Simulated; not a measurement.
{"formula": "Cs2RhO3", "space_group": "Cmcm", "property": "relaxed structure and formation energy", "method": {"name": "r²SCAN+rVV10", "program": "dft"}, "notes": ["A learned potential took the relaxation's first steps, and DFT finished it. No distortion of lower symmetry was looked for, except any that an order of spins or orbitals brings, so the crystal may be unstable against one.", "The hull is built from a list of measured and predicted phases of these elements, in the same method. Most of those were relaxed by a learned potential and then loosely by DFT, which in a few left the potential's cell as it was.", "In our tests the cohesive energies of 22 transition metals missed by 0.4 eV per atom on average, and a compound carries its elements' errors in proportion.", "A label such as Cs1 counts that element's sites, in the structure's order.", "The formation energy is relative to bcc Cs, fcc Rh and O₂ molecules.", "Without a U, the gap in r²SCAN+rVV10 of a compound with moments on an open d shell can be several times too narrow.", "The calculation leaves out spin–orbit coupling, which is strong on Rh, and can change or remove the moments, and with them the order and any gap.", "r²SCAN+rVV10 can choose the wrong magnetic order, or give one to a crystal that really has none."], "caution": "Some of these results are doubtful; see the notes after them.", "values": {"formation_energy_eV_per_atom": -1.181, "energy_above_hull_meV_per_atom": 120, "cohesive_energy_eV_per_atom": 3.84, "band_gap_eV": 0.65, "gap_is_direct": false, "least_direct_gap_eV": 0.67, "density_g_per_cm3": 4.31, "volume_Å3_per_atom": 26.73, "magnetic_order": "antiferromagnetic", "kind_of_order_is_decided_in_this_method": false, "net_moment_μB_per_formula_unit": 0.0, "dimensions_of_bonding": 3, "is_polar": false, "nearest_neighbours_Å": {"Rh–O": 1.76, "Cs–O": 2.95}, "neighbours": {"Cs1": "6 O at 2.95 Å [CsO₆ octahedron, angles 72 to 108°]", "Cs2": "6 O (2 at 3.14, 2 at 3.33 and 2 at 3.67 Å)", "Rh": "3 O (2 at 1.76 and 1 at 1.81 Å) [RhO₃ trigonal plane]", "O1": "1 Rh at 1.81 Å and 4 Cs (2 at 2.95 and 2 at 3.33 Å)", "O2": "1 Rh at 1.76 Å and 4 Cs (2 at 2.95, 1 at 3.14 and 1 at 3.67 Å)"}, "shortest_distances_of_other_pairs_Å": {"Cs–Rh": 3.82}, "lowest_mixture_of_other_formulas": [{"formula": "Cs4RhO4", "space_group": "C2/m", "share_of_atoms": 0.469, "formation_energy_eV_per_atom": -1.342, "structure_is_by_analogy": true}, {"formula": "Cs3Rh2O6", "space_group": "R-3", "share_of_atoms": 0.344, "formation_energy_eV_per_atom": -1.278, "structure_is_by_analogy": true}, {"formula": "Cs3Rh5O10", "space_group": "P-1", "share_of_atoms": 0.188, "formation_energy_eV_per_atom": -1.237, "structure_is_from": "our own calculations"}], "energy_above_that_mixture_meV_per_atom": 120}, "structure": {"cell": {"a": 6.651, "b": 11.852, "c": 8.138}, "sites": [["Cs", "4a", 0, 0, 0], ["Cs", "4c", 0, 0.3266, 0.25], ["Rh", "4c", 0, 0.6674, 0.25], ["O", "4c", 0, 0.8198, 0.25], ["O", "8g", 0.2402, 0.6052, 0.25]], "relaxed_in": "r²SCAN+rVV10", "before_relaxation": {"source": "a calculated one from the Alexandria database", "space_group": "P6_3/mmc", "cell": {"a": 6.876, "c": 8.443}, "sites": [["Cs", "2a", 0, 0, 0], ["Cs", "2c", "1/3", "2/3", 0.25], ["Rh", "2d", "1/3", "2/3", 0.75], ["O", "6h", 0.8185, 0.637, 0.25]]}}, "notes_on_the_results": {"notes": ["The lowest orders lie so close that the rougher and the final runs rank them differently, so the kind of order isn't decided.", "The crystal's relaxation began in space group P6_3/mmc with 12 atoms in the primitive cell, and didn't keep that symmetry.", "Learned potentials relaxed some other structures of this formula and put them higher, and DFT didn't calculate them, so one may still be lower.", "Against the structure on which the magnetic orders were first compared, the lowest one's relaxation strains the crystal by up to 2.0% and shifts atoms by up to 0.19 Å.", "The band gap is indirect, from Γ to the zone-boundary point k = (0, 1, 0.5). The least direct gap lies at the zone-boundary point k = (0, 1, 0). Here k is in the reciprocal axes of the conventional cell."], "on_the_method": {"known_error": "On compounds with a large volume per atom in our tests, it missed measured formation enthalpies by 0.06 eV per atom and volumes by 1.7% on average. Its competing phases and elements may have used any of our builds. Put on one zero, their energies agreed within 0.13 meV per atom in nine of ten, but about one magnetic run in fifty ended in another state."}}, "run_times": {"relaxation_and_ground_state": ["The learned potential PET-MAD, first guess at the structure, which DFT may not use (12 atoms): 11 s on 4 vCPUs (Intel Xeon).", "r²SCAN+rVV10 single point, 4 runs (12 atoms): from 10 s (100 k-points, light settings) to 19 s (144 k-points, spin-polarised, light settings) on 4 vCPUs (Intel Xeon), summing to 56 s.", "r²SCAN+rVV10 single point, 16 runs (spin-polarised): from 13 s (24 atoms, 50 k-points, light settings) to 45 s (24 atoms, 72 k-points) on 16 vCPUs, summing to 6.8 min.", "r²SCAN+rVV10 relaxation, 4 runs (spin-polarised): from 17 s (12 atoms, 180 k-points, 6 steps) to 71 s (12 atoms, 144 k-points, 12 steps) on 16 vCPUs (Intel Xeon), summing to 3.2 min.", "r²SCAN+rVV10 single point (12 atoms, 100 k-points, spin-polarised, light settings): 76 s on 4 vCPUs (Intel Xeon).", "r²SCAN+rVV10 single point with band energies, 2 runs (12 atoms, 144 k-points, spin-polarised): 11 s (bands at 18 k-points) and 52 s (bands at 76 k-points) on 16 vCPUs.", "Together these used 3.1 vCPU-hours."]}}